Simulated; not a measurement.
{"material": "amorphous As₁₃Sb₁₀Te₅₃Se₂₄", "nominal_atomic_percent": {"As": 13.0, "Sb": 10.0, "Se": 24.0, "Te": 53.0}, "how_its_cells_were_made": "A learned potential (a NEP) cooled 6 melts of about 100 atoms (starting temperature 1200 K) at 0.7 K/ps, under 0.3 GPa, and another, PET-MAD, annealed them. VASP, in r²SCAN+rVV10 without spin, then relaxed each glass's atoms and volume at 0 K. The melts were cooled under a load, which was chosen to bring six trial glasses near their measured densities. So fast a quench leaves more disorder than a real glass has, and the composition may really crystallise or unmix.", "cell": "Number 1 of 6. One cell's values scatter about the glass's.", "atoms_in_the_cell": {"As": 12, "Sb": 10, "Se": 23, "Te": 51}, "structure": {"method": "A learned potential's quench, last relaxed in r²SCAN+rVV10 by our DFT code.", "cubic_cell_side_angstrom": 14.798, "positions_angstrom": {"As": [[6.84, 7.92, 5.63], [3.87, 2.57, 9.87], [6.43, 2.94, 7.08], [13.24, 4.59, 9.8], [8.79, 5.56, 7.72], [14.77, 2.96, 6.01], [14.54, 14.71, 2.4], [2.05, 13.24, 4.89], [14.71, 13.55, 7.96], [1.19, 6.0, 14.37], [11.41, 8.75, 1.33], [9.56, 3.01, 4.97]], "Sb": [[5.22, 4.92, 12.49], [5.08, 12.45, 10.31], [3.44, 10.56, 3.5], [12.02, 9.91, 12.82], [5.04, 6.87, 2.36], [8.34, 12.82, 12.15], [6.41, 1.8, 3.25], [5.14, 11.51, 13.98], [8.33, 10.37, 7.71], [8.51, 2.99, 0.36]], "Se": [[7.02, 13.24, 14.42], [6.52, 10.68, 11.59], [0.21, 12.24, 9.92], [8.15, 1.45, 6.21], [5.41, 2.38, 11.71], [0.17, 14.68, 4.91], [13.45, 3.87, 4.1], [3.67, 13.02, 12.44], [9.33, 8.78, 6.05], [10.43, 9.75, 10.72], [6.99, 14.2, 10.41], [2.13, 12.88, 7.31], [2.86, 4.98, 0.73], [13.33, 11.96, 0.76], [10.6, 4.27, 6.78], [0.96, 11.31, 3.92], [6.42, 8.88, 3.41], [8.86, 1.35, 2.39], [12.66, 5.42, 11.97], [5.93, 9.48, 7.2], [11.4, 7.56, 14.02], [7.83, 4.98, 12.63], [10.11, 6.34, 9.6]], "Te": [[7.4, 4.58, 4.34], [3.59, 12.87, 1.54], [13.13, 8.2, 4.46], [12.73, 1.89, 10.79], [11.56, 12.45, 6.25], [4.27, 6.57, 5.88], [10.81, 7.0, 3.24], [8.86, 11.45, 3.2], [1.87, 1.79, 14.17], [12.03, 0.45, 2.85], [11.32, 13.6, 14.38], [2.83, 9.8, 9.32], [0.08, 3.76, 12.96], [10.88, 3.24, 12.42], [2.21, 8.32, 5.4], [0.45, 1.28, 8.74], [12.06, 9.79, 8.78], [2.29, 0.6, 10.7], [10.88, 13.19, 9.69], [2.46, 3.47, 5.28], [8.22, 5.72, 1.88], [9.3, 10.18, 0.62], [13.02, 12.96, 11.47], [13.85, 6.16, 1.18], [7.57, 3.79, 9.3], [14.28, 8.99, 11.44], [6.1, 13.41, 2.72], [9.41, 0.76, 13.08], [5.56, 13.12, 5.47], [3.23, 1.49, 3.45], [10.83, 1.13, 8.89], [5.46, 7.89, 14.49], [13.08, 3.37, 0.64], [0.09, 6.01, 4.04], [4.89, 1.01, 7.98], [2.63, 8.41, 1.91], [0.89, 2.46, 1.94], [1.0, 4.68, 10.13], [0.46, 5.35, 7.07], [8.32, 12.77, 6.01], [0.73, 8.86, 7.75], [5.73, 2.64, 0.67], [0.55, 12.22, 14.02], [11.74, 0.61, 5.57], [8.1, 7.35, 13.88], [3.34, 7.98, 11.23], [1.03, 9.51, 13.66], [12.2, 6.99, 8.3], [13.5, 0.58, 14.33], [11.62, 11.45, 3.74], [5.08, 6.14, 9.92]]}}, "density": {"method": "The volume that VASP's r²SCAN+rVV10 gave after the learned potential's quench.", "known_error": "It was about 4% under the measured density in 32 chalcogenide glasses and films.", "g_per_cm3": 5.35}, "thermal_conductivity": {"method": "Calculated by the harmonic theory of Allen and Feldman, in r²SCAN+rVV10 without spin, by our plane-wave PAW DFT code. That relaxed the cell's atoms again at its volume, to 0.003 eV/Å, and found its force constants by perturbation theory, at 300 eV and Γ. They were interpolated to 4×4×4 wavevectors. The long-ranged forces of the Born charges are left out in this cell, and the levels there are smeared by 0.05 eV. A mode's diffusivity sums its couplings to the others by the heat flux, and we gave that sum's delta function a Gaussian's standard deviation of 0.3 meV, which is four spacings of the lower half of the modes. The modes have Bose–Einstein statistics, and the structure is frozen at every temperature. Anharmonicity, the long free paths of sound waves, any electrons' heat and a film's interfaces are left out.", "known_error": "It usually reads low, and it failed its check on changes. For about 35 chalcogenide glasses and films at room temperature, it gave a median of about 0.75 of the measured value, and 0.6 to 1.15 for eight in ten. Most bulk selenides read about 0.7, as did Ge₂Sb₂Te₅, the best-measured film, while one laboratory's films and two Te-rich glasses mostly read high. It followed the changes among bulk Ge–Ga–Se glasses, but among like tellurides it did worse than assuming none. Other temperatures are unchecked, and many such glasses soften or crystallise below 600 K.", "cautions": ["Some of these results are doubtful; see the notes after them."], "at_300_k_w_per_m_k": 0.133, "along_x_y_and_z_at_300_k_w_per_m_k": [0.12, 0.126, 0.154], "by_temperature_w_per_m_k": {"100 K": 0.126, "150 K": 0.13, "200 K": 0.132, "250 K": 0.133, "300 K": 0.133, "400 K": 0.134, "500 K": 0.134, "600 K": 0.134}, "notes_on_the_results": {"cautions": ["In this cell, some interpolated modes away from Γ are imaginary, and are left out.", "Its response to a field was very uneven, or off by over 10% by the program's estimate, so it was run again without the field."]}}, "run_times": ["r²SCAN+rVV10 relaxation, perturbation theory with a field and Allen–Feldman sums in our DFT code (96 atoms): 1,289 s on 16 vCPUs (AMD EPYC).", "r²SCAN+rVV10 relaxation, perturbation theory and Allen–Feldman sums in our DFT code (96 atoms): 926 s on 16 vCPUs (AMD EPYC)."]}